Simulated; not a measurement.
{"formula": "BaN2F", "space_group": "Pmmn", "property": "electric field gradients and quadrupole couplings", "method": {"name": "r²SCAN", "program": "dft", "known_error": "In our tests on 74 crystals, none a known magnet or with a U, 83 quadrupole couplings lay typically 10% from the measured ones, but small ones can be far off, and in four salts with nearly degenerate d orbitals Fe's Mössbauer splittings were mostly 1.6 to 3 times too large."}, "notes": ["The gradients are for atoms at rest. Vzz is the tensor's principal value of largest size. A coupling is the size of eQVzz/h, for the isotope's tabulated quadrupole moment Q (Stone, IAEA, INDC(NDS)-0833, 2021).", "The gradients are those of the magnetic state, whose order, uneven filling of the orbitals or slight distortion can give a site a gradient or an asymmetry that the structure's symmetry forbids. Where it makes a site's atoms differ, the largest is given. An NQR line leaves out the hyperfine field of that order, which would split it.", "The remaining notes are on the crystal's structure and ground state.", "r²SCAN can give a metal moments that are too large, or that the real one lacks, and can choose the wrong order."], "caution": "Some of these results are doubtful; see the notes after them.", "values": {"sites": {"Ba": {"Vzz_1e21_V_per_m2": 1.26, "asymmetry": 0.89, "isotope": "137Ba", "quadrupole_coupling_size_MHz": 7.22, "highest_NQR_line_MHz": 4.06}, "N": {"Vzz_1e21_V_per_m2": 5.01, "asymmetry": 0.86, "Vzz_axis": "along a", "isotope": "14N", "quadrupole_coupling_size_MHz": 2.47, "highest_NQR_line_MHz": 2.39}, "F": {"Vzz_1e21_V_per_m2": 0.24, "asymmetry": 0.01}}}, "structure": {"origin_choice": 2, "cell": {"a": 4.27, "b": 4.688, "c": 6.892}, "sites": [["Ba", "2a", 0.25, 0.25, 0.2094], ["N", "4e", 0.25, 0.1251, 0.6341], ["F", "2b", 0.25, 0.75, 0.0248]], "relaxed_in": "r²SCAN", "starting_structure": "a calculated one from the Alexandria database"}, "ground_state": {"method": "r²SCAN", "program": "dft", "energy_above_hull_meV_per_atom": 68, "magnetic_order": "ferromagnetic", "kind_of_order_is_decided_in_this_method": false}, "notes_on_the_results": {"notes": ["By Löwdin's projections, N's p orbital along the axis of Vzz holds 1.11 electrons, and the two across it 1.26 each on average. These counts move charge from anions to cations, so they compare only between sites with like neighbours, and to about 0.03 electron. In our tests an imbalance of under 0.2 electron followed the gradient poorly.", "At Ba and F, a coarser mesh of k-points may change the gradient by up to a quarter, or by 0.04 × 10²¹ V/m² where it is small.", "Where the asymmetry is near 1, Vzz's sign and axis say little.", "The remaining notes are on the crystal's structure and ground state.", "The magnetic order is undecided, since the lowest states are too close to rank with confidence.", "The ground state's bands, in r²SCAN, touch or overlap only slightly, and that functional can close a real gap."]}, "run_times": {"this_property": ["r²SCAN single point with electric field gradients, 2 runs (8 atoms, spin-polarised): 23 s (1,320 k-points) and 55 s (2,880 k-points) on 16 vCPUs (AMD EPYC).", "r²SCAN single point (8 atoms, 280 k-points, spin-polarised): 27 s on 4 vCPUs (AMD EPYC).", "Together these used 23 vCPU-minutes."]}}